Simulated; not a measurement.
{"series": "Loss of cod from MCp(cod) as a neutral molecule, in the gas", "what_changes": "the central atom, M", "about": "These values are gathered from the members' own records, and the series may have further members that aren't given here. A pair of members is compared in the methods that have both. The methods disagree on it if two put it in opposite orders, each by more than any stated margin, and it's otherwise too close to tell if one is within that margin. Signs are counted likewise. A percentage is null where the mean size is within the margin. Agreement between methods doesn't show that they're right.", "quantities": [{"quantity": "the reaction's enthalpy at 298 K, in kJ/mol", "methods_and_checks": ["Single points, in Gaussian bases, on PBE0-D3(BJ) structures, with shared vibrational and spin–orbit terms. CCSD(T) is in a triple-zeta basis, with MP2's correction to quadruple zeta. A member may never have been made. The check that follows covers only the members that are marked as within it. On 25 measured binding enthalpies of neutral ligands (mostly CO on transition metals, and amines and ethers on group 13), ωB97M-V is off by a mean of 13 kJ/mol (12%), and misses the marks that were set beforehand."], "members": [{"member": "CoCp(cod)", "note": "ωB97M-V's reaction energy is 97 kJ/mol below CCSD(T)'s 337 (both electronic), so the main value is unsure. The DFT code warned of CoCp in CCSD(T) (reference not lowest), so that method's value is less sure. Its own record has more doubts.", "ωB97M-V": 228.4, "PBE0-D3(BJ)": 241.3, "r²SCAN-D4": 326.7, "ωB97M(2)": 438.5, "CCSD(T)": 325.0}, {"member": "RhCp(cod)", "note": "ωB97M-V's reaction energy is 55 kJ/mol below CCSD(T)'s 396 (both electronic), so the main value is unsure.", "ωB97M-V": 332.6, "PBE0-D3(BJ)": 353.8, "r²SCAN-D4": 382.0, "ωB97M(2)": 398.8, "CCSD(T)": 387.7}, {"member": "IrCp(cod)", "ωB97M-V": 486.9, "PBE0-D3(BJ)": 501.4, "r²SCAN-D4": 494.7, "ωB97M(2)": 535.3, "CCSD(T)": 508.4}], "agreement": {"margin": 4.0, "all methods": {"on_each_member's_sign": {"agree": 3, "disagree": 0}, "on_each_pair's_order": {"agree": 2, "disagree": 1}}, "PBE0-D3(BJ) against ωB97M-V": {"on_each_member's_sign": {"agree": 3, "disagree": 0}, "on_each_pair's_order": {"agree": 3, "disagree": 0}, "mean_difference": 16.2, "mean_absolute_difference_as_percent_of_the_mean_size": 4.6, "mean_absolute_difference_in_changes_between_members_as_percent_of_their_mean_size": 3.2}, "r²SCAN-D4 against ωB97M-V": {"on_each_member's_sign": {"agree": 3, "disagree": 0}, "on_each_pair's_order": {"agree": 3, "disagree": 0}, "mean_difference": 51.8, "mean_absolute_difference_as_percent_of_the_mean_size": 14.8, "mean_absolute_difference_in_changes_between_members_as_percent_of_their_mean_size": 35.0}, "ωB97M(2) against ωB97M-V": {"on_each_member's_sign": {"agree": 3, "disagree": 0}, "on_each_pair's_order": {"agree": 2, "disagree": 1}, "mean_difference": 108.0, "mean_absolute_difference_as_percent_of_the_mean_size": 31.0, "mean_absolute_difference_in_changes_between_members_as_percent_of_their_mean_size": 62.6}, "CCSD(T) against ωB97M-V": {"on_each_member's_sign": {"agree": 3, "disagree": 0}, "on_each_pair's_order": {"agree": 3, "disagree": 0}, "mean_difference": 57.7, "mean_absolute_difference_as_percent_of_the_mean_size": 16.5, "mean_absolute_difference_in_changes_between_members_as_percent_of_their_mean_size": 29.1}}}]}